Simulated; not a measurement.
{"material": "CuAu(101) on TiC(001) (rock salt structure)", "family": "metal films on conducting carbides and nitrides", "design": {"metal": "CuAu(101)", "substrate": "TiC(001)"}, "interface": "CuAu(101) on TiC(001) (rock salt structure)", "metal_structure": "L1₀", "model": "A clean film on a clean face, at 0 K. It is strained to a common cell with at least six of its atoms to a layer, and never to a smaller one or a multiple of that, even where the two lattices match, so it usually meets the face at many different sites. The work of adhesion is the work to part them, or twice the metal's surface energy if that is less. The contact angle follows from it by the Young–Dupré equation.", "method": "r²SCAN+rVV10 with PAW at 450 eV, in the DFT code. The learned potential PET-MAD searched for the face's reconstruction and the film's placing, and DFT relaxed the lowest that it found, with the ceramic's lower half held and the film's outer layers rigid. There is no dipole correction. Each material's crystal and surface energy, and an insulator's band edges, were calculated once beforehand, and aren't among this design's timed runs.", "check_against_measurements": {"summary": "The work of adhesion was compared with published wetting, mostly read at second hand (Samsonov 1980, Xiao 1996, Nicholas 1998, Frage 2002, and others). Nearly all is of liquid drops, whose works were divided by 0.78, the median ratio of the liquids' measured tensions to the calculated surface energies. Only six pairs on these crystals were scored, too few for a verdict. Changes between Ag, Cu, Co and Ni on TiN were 0.89 J/m² off, against 1.68 for predicting none. The one change of substrate was 2.7 J/m² off, against a single doubtful angle for Co on ZrN, so the least change is supported only for a change of metal. On TiN and TiC, Ag, Cu, Co and Sn came out 0.5 to 1.2 J/m² too high. Pairs that reacted in the laboratory or were disputed were left out, though some are allowed here, such as Co on TiC. The angle was not scored, and the height is unchecked. Those six are all on the rock salt structure. Two that were found later, Cu on Mo₂C and Ag on Ti₂SnC, were missed by 0.1 and 0.2 J/m². The second was calculated to wet fully, so its value is just twice silver's surface energy. The other structures are unchecked, as are films of Sb, Bi and compounds.", "properties": {"work of adhesion": {"bar": "missed, with an error in a change of 1.30 J/m² where at most 0.45 was allowed, on 4 independent changes where 8 were needed", "least_change_taken_as_resolved": "1.5 J/m²"}}}, "warnings": ["The film is perfectly ordered, and none of its elements is let gather at a face. Its contact angle is only formal."], "work_of_adhesion_J_per_m2": 2.09, "work_to_part_J_per_m2": 2.09, "work_to_part_before_sides_relax_J_per_m2": 2.52, "work_to_part_by_PET_MAD_J_per_m2": 1.56, "given_back_as_sides_relax_J_per_m2": {"film": 0.42, "ceramic": 0.01}, "contact_angle_degrees": 61, "metal_surface_energy_J_per_m2": 1.41, "ceramic_surface_energy_mean_of_both_faces_J_per_m2": 2.1, "first_layer_above_highest_ceramic_atom_angstrom": 2.38, "first_layer_to_nearest_ceramic_atom": {"Au–C": {"least_angstrom": 2.18, "mean_angstrom": 2.8, "film_atoms": 3, "film_atoms_near_the_least": 1, "near_means_within_angstrom": 0.35}, "Au–Ti": {"least_angstrom": 2.93, "mean_angstrom": 2.99, "film_atoms": 3, "film_atoms_near_the_least": 3, "near_means_within_angstrom": 0.35}, "Cu–C": {"least_angstrom": 1.98, "mean_angstrom": 2.48, "film_atoms": 3, "film_atoms_near_the_least": 2, "near_means_within_angstrom": 0.35}, "Cu–Ti": {"least_angstrom": 2.74, "mean_angstrom": 2.77, "film_atoms": 3, "film_atoms_near_the_least": 3, "near_means_within_angstrom": 0.35}}, "in_the_top_angstrom_of_a_cell_of_the_bare_face": "1 C and 1 Ti", "area_angstrom2": 37.3, "film_principal_strains": [0.0124, -0.0475], "angle_as_laid_between_film_shortest_in_plane_bond_and_face_shortest_repeat_degrees": 11.3, "k_mesh": [6, 3, 1], "crystals": ["CuAu is indexed in P4/mmm, with a = 2.845 Å, c = 3.533 Å, as DFT relaxed it. It started from the Crystallography Open Database's entry 9004223, which PET-MAD relaxed first."], "structure_relaxed_by_PET_MAD": {"cell_angstrom": [[3.055, 3.055, 0.0], [-6.111, 6.111, 0.0], [0.0, 0.0, 26.861]], "elements": ["C", "C", "C", "C", "Ti", "Ti", "Ti", "Ti", "C", "C", "C", "C", "Ti", "Ti", "Ti", "Ti", "C", "C", "C", "C", "Ti", "Ti", "Ti", "Ti", "C", "C", "C", "C", "Ti", "Ti", "Ti", "Ti", "Cu", "Cu", "Cu", "Au", "Au", "Au", "Cu", "Cu", "Cu", "Au", "Au", "Au", "Cu", "Cu", "Cu", "Au", "Au", "Au", "Cu", "Cu", "Cu", "Au", "Au", "Au"], "positions_angstrom": [[-1.527, 4.582, 5.5], [-1.527, 7.637, 5.5], [-4.583, 7.637, 5.5], [1.528, 4.582, 5.5], [-3.055, 3.055, 5.599], [-3.055, 6.11, 5.599], [-6.11, 6.11, 5.599], [0.0, 3.055, 5.599], [-3.055, 3.055, 7.687], [-3.055, 6.111, 7.687], [0.0, 0.0, 7.687], [0.0, 3.055, 7.687], [-1.528, 4.583, 7.687], [-4.583, 4.583, 7.687], [1.528, 1.528, 7.687], [-1.528, 1.528, 7.687], [-1.528, 4.583, 9.862], [-4.581, 4.58, 9.871], [1.532, 1.523, 9.861], [-1.526, 1.526, 9.85], [-3.057, 3.06, 9.831], [-3.053, 6.111, 9.832], [0.006, -0.003, 9.831], [0.002, 3.057, 9.838], [-3.048, 3.048, 12.05], [-3.053, 6.111, 12.024], [-0.004, 0.006, 12.042], [0.004, 3.055, 11.98], [-1.542, 4.601, 11.975], [-4.581, 4.584, 11.974], [-4.562, 7.621, 11.971], [-1.522, 1.528, 11.917], [0.271, 5.867, 13.992], [-1.492, 7.645, 14.815], [-3.275, 9.415, 13.987], [1.053, 8.146, 14.863], [-0.989, 10.189, 14.852], [-3.038, 12.215, 14.175], [2.181, 6.989, 16.901], [0.011, 9.15, 17.018], [-2.148, 11.312, 16.897], [-0.426, 6.515, 16.92], [-2.62, 8.707, 16.92], [-4.567, 10.676, 16.047], [0.317, 5.377, 19.145], [-1.72, 7.414, 19.145], [-3.756, 9.451, 19.145], [0.826, 7.923, 19.145], [-1.21, 9.96, 19.145], [-3.247, 11.997, 19.145], [1.519, 6.579, 21.361], [-0.518, 8.616, 21.361], [-2.554, 10.653, 21.361], [-1.027, 6.07, 21.361], [-3.064, 8.107, 21.361], [-5.101, 10.144, 21.361]]}, "structure_relaxed_by_DFT": {"cell_angstrom": [[3.055, 3.055, 0.0], [-6.111, 6.111, 0.0], [0.0, 0.0, 26.861]], "elements": ["C", "C", "C", "C", "Ti", "Ti", "Ti", "Ti", "C", "C", "C", "C", "Ti", "Ti", "Ti", "Ti", "C", "C", "C", "C", "Ti", "Ti", "Ti", "Ti", "C", "C", "C", "C", "Ti", "Ti", "Ti", "Ti", "Cu", "Cu", "Cu", "Au", "Au", "Au", "Cu", "Cu", "Cu", "Au", "Au", "Au", "Cu", "Cu", "Cu", "Au", "Au", "Au", "Cu", "Cu", "Cu", "Au", "Au", "Au"], "positions_angstrom": [[-1.527, 4.582, 5.5], [-1.527, 7.637, 5.5], [-4.583, 7.637, 5.5], [1.528, 4.582, 5.5], [-3.055, 3.055, 5.599], [-3.055, 6.11, 5.599], [-6.11, 6.11, 5.599], [0.0, 3.055, 5.599], [-3.055, 3.055, 7.687], [-3.055, 6.111, 7.687], [0.0, 0.0, 7.687], [0.0, 3.055, 7.687], [-1.528, 4.583, 7.687], [-4.583, 4.583, 7.687], [1.528, 1.528, 7.687], [-1.528, 1.528, 7.687], [-1.529, 4.587, 9.851], [-4.581, 4.584, 9.857], [1.532, 1.526, 9.85], [-1.526, 1.529, 9.842], [-3.056, 3.059, 9.825], [-3.054, 6.112, 9.821], [0.004, -0.001, 9.825], [0.002, 3.057, 9.822], [-3.052, 3.057, 12.03], [-3.052, 6.113, 12.021], [0.004, 0.002, 12.028], [0.004, 3.057, 11.988], [-1.531, 4.592, 11.941], [-4.581, 4.584, 11.948], [-4.572, 7.633, 11.939], [-1.523, 1.528, 11.903], [0.276, 5.858, 13.975], [-1.501, 7.641, 14.766], [-3.293, 9.427, 13.976], [1.035, 8.158, 14.785], [-0.981, 10.174, 14.772], [-3.036, 12.223, 14.17], [2.194, 7.005, 16.809], [0.029, 9.174, 16.939], [-2.134, 11.333, 16.801], [-0.414, 6.53, 16.837], [-2.613, 8.729, 16.833], [-4.558, 10.698, 15.992], [0.3, 5.364, 19.044], [-1.737, 7.401, 19.044], [-3.774, 9.438, 19.044], [0.809, 7.91, 19.044], [-1.228, 9.947, 19.044], [-3.264, 11.984, 19.044], [1.502, 6.566, 21.26], [-0.535, 8.603, 21.26], [-2.572, 10.64, 21.26], [-1.044, 6.057, 21.26], [-3.081, 8.094, 21.26], [-5.118, 10.13, 21.26]]}, "run_times": ["search of a film's placings with PET-MAD (56 atoms): 108 s on 16 vCPUs (AMD EPYC).", "r²SCAN+rVV10 relaxation of a slab, 5 runs (24 to 56 atoms): 42 to 130 s each on 16 vCPUs (AMD EPYC, Intel Xeon)."]}